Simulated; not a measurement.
{"subject": "Ge with N on 3.12% of the Ge sites (1.4×10²¹ cm⁻³)", "series": ["Dopants on 3.12% of the Ge sites of Ge (1.4×10²¹ cm⁻³)", "N in Ge"], "host": {"name": "Ge", "space_group": "Fd-3m", "conventional_vectors_ang": {"a": [5.676, 0.0, 0.0], "b": [0.0, 5.676, 0.0], "c": [0.0, 0.0, 5.676]}, "about": "Its lattice was relaxed beforehand in our DFT code, with r²SCAN. Its conduction edge is taken at L, whose valleys hold nearly all of its electrons, though at this lattice most of these methods put the valley at Γ a little lower.", "conduction_edge_at": "L", "valence_edge_at": "Γ"}, "cell": {"about": "One neutral dopant in a periodic cell with the undoped lattice, so the dopants form an ordered array, all of them substitutional, with no pairs, clusters or compensating defects. It doesn't show whether so much can be dissolved, or how much of it would be active in a real sample. In particular, one neutral dopant can't form a negative DX centre by taking another's electron.", "formula": "Ge31N", "nearest_dopants_apart_ang": 9.8, "vectors_ang": [[-5.676, 5.676, 5.676], [5.676, -5.676, 5.676], [5.676, 5.676, -5.676]]}, "structure": {"method": "r²SCAN in VASP 6.6.1 (our patched build), on a k-mesh of 3×3×3, through Γ, with our own optimiser. PBEsol first relaxed 6 starts with no symmetry in a cell of 64 atoms: the dopant on its site, with its neighbours moved out or in, with a bond broken in either of two ways, and shaken. r²SCAN then relaxed the lowest few there, each with the symmetry that it nearly had, and the best once more with no symmetry and a bond stretched. The lowest, and up to three others that might be lower at this concentration, were then relaxed in this cell. A form with less symmetry is taken only if it's lower by about 0.03 eV. In r²SCAN, a dopant whose valence differs from the replaced atom's began with a moment, and unless one is given lost it, or was lower without it. A hybrid's own relaxation, which wasn't run, might trap a carrier that this leaves free.", "site": "Ge site, beside 4 Ge", "point_group": "-43m", "keeps_the_site's_symmetry": true, "dopant's_move_ang": 0.0, "bonds_ang": ["Ge 2.144", "Ge 2.144", "Ge 2.144", "Ge 2.144"], "the_replaced_atom's_bonds_ang": ["Ge 2.458", "Ge 2.458", "Ge 2.458", "Ge 2.458"], "atoms_near_the_dopant_ang": ["N 0.000 0.000 0.000", "Ge -1.238 1.238 1.238", "Ge -1.238 -1.238 -1.238", "Ge 1.238 1.238 -1.238", "Ge 1.238 -1.238 1.238", "Ge -0.023 -2.779 2.779", "Ge -0.023 2.779 -2.779", "Ge -2.779 -0.023 2.779", "Ge 2.779 2.779 0.023", "Ge 2.779 0.023 2.779", "Ge -2.779 2.779 -0.023", "Ge 0.023 2.779 2.779", "Ge 0.023 -2.779 -2.779", "Ge 2.779 -0.023 -2.779", "Ge 2.779 -2.779 -0.023", "Ge -2.779 0.023 -2.779", "Ge -2.779 -2.779 0.023"]}, "lattice_strain": {"method": "r²SCAN in VASP 6.6.1 (our patched build): the doped cell's stress, less the undoped cell's and corrected for the plane waves' cutoff and the forces left on its atoms, over the host's stiffness. This is the strain that would free the cell, to first order, averaged over the dopant's orientations. It includes the free carriers' own effect. The bands below are at the undoped lattice, and the gap's further change is the undoped host's under this strain, in r²SCAN.", "known_error": "Against measured lattices, for 17 dopants in Si, Ge, diamond, GaAs, GaSb and two oxides, the median error in the strain over the dopants' density was 0.25 Å³, or 9%, with every sign right, which passed our check. In those oxides, Nb's in SrTiO₃ was 1% too large, and Sn's in In₂O₃ 37% too small. It has no layered host.", "mean_linear_strain_percent": -0.957, "linear_strain_over_the_dopants'_density_ang3": -7.0, "gap's_further_change_eV": 0.097}, "bands": {"method": "Each method is a self-consistent run in VASP 6.6.1 (our patched build) on the structure above, with a Gaussian smearing of 0.08 eV and no spin–orbit coupling. Our own script unfolds its orbitals by projecting them on the host's Bloch states. A doped cell's band edge is where most of the weight of the host's edge state has gone, so the dopant's own states may lie in the gap beyond it. Where the dopant splits degenerate states, an edge or valley is the mean of those that fold onto one k-point of the cell. Changes are from the same cell with no dopant, and an edge's own shift is against the mean potential at the cores of the host's atoms beyond the dopant's neighbours. A share on an atom is that of the weight within all the atoms' spheres. Carriers count as free where over half of their orbital (or 35%, if that gives a whole number of them) lies on the host's few states nearest the edge, or nearly all on its nearest dozen, and the edge itself holds some. Two filled orbitals that share one such state evenly count as one. The plane waves reach 430 eV, with the PAW files Ge_GW and N_GW. Levels are from the doped cell's valence edge, and their ranges are over the k-points that were run. The dopant's own are the states with over a quarter of their weight on it, within the energies that were looked at. For these levels, an edge that isn't well defined is taken as the undoped cell's, aligned by the potential at the cores, or, in a cell with no free carriers or partly filled band, as its lowest empty level, if that is higher.", "known_error": "Which of a dopant's carriers are bound, and its own levels, weren't checked against measurements, and one dopant in a cell can't be a mixture of charge states. Mo on 6.25% of In₂O₃'s In sites has no free electrons here in HSE06, though measured Mo-doped films have 2 to 5×10²⁰ cm⁻³. In our tests on F in ZnO and Al in Si, a cutoff of 620 eV with finer grids moved the meta-GGAs' change of gap, Fermi level and mass by at most 1%. For Al in 54 atoms of Si, a finer k-mesh moved HSE06's by 3%, 1% and under 1%. The array's shape matters. For 147 dopants in two shapes of cell, scaled to one concentration, r²SCAN's change of gap differed by a median of 0.012 eV (28% of it), and for one in ten by over 0.04 eV, or more than its own size.", "HSE06, a screened hybrid": {"k_mesh": "2×2×2, shifted off Γ", "spin": "It was run without spin.", "outcome": "The dopant mixes so strongly with the host's conduction band that its electrons are neither clearly free nor clearly bound, so they are given no number, Fermi level or mass.", "undoped_gap_eV": 0.733, "conduction_edge": {"note": "It isn't well defined, since the dopant spreads its weight over levels that lie well apart.", "split_between": [{"shift_eV": -1.036, "weight_percent": 17}, {"shift_eV": -0.094, "weight_percent": 68}]}, "valence_edge": {"shift_eV": -0.135, "weight_kept_percent": 86, "on_the_dopant_percent": 3.1}, "next_valleys": [{"band": "conduction", "at": "Γ", "from_the_edge_when_undoped_eV": -0.047, "change_eV": null}, {"band": "conduction", "at": "0.81 of the way from Γ to X", "from_the_edge_when_undoped_eV": 0.323, "change_eV": null}], "impurity_bands_in_the_gap": [{"range_at_its_few_k_points_eV": [-0.17, 0.85], "on_the_dopant_percent": 11, "on_its_neighbours_percent": 33, "can_hold_electrons": 2}], "energies_looked_at_eV": [-1.1, 2.9], "notes": ["Its k-mesh is too coarse to give a wide band's mean level or filling, and may part one such band into several entries.", "In this method the undoped conduction band has another state 0.03 eV further into the gap than the edge that is followed, and so a narrower gap than is given."]}, "r²SCAN, a meta-GGA": {"k_mesh": "6×6×6, shifted off Γ", "spin": "It was run without spin.", "outcome": "It gives no free carriers to the host's bands. The Fermi level lies in a partly filled band of the dopant's own making.", "undoped_gap_eV": 0.448, "conduction_edge": {"note": "It isn't well defined, since the dopant spreads its weight over levels that lie well apart.", "split_between": [{"shift_eV": -0.973, "weight_percent": 17}, {"shift_eV": -0.096, "weight_percent": 67}]}, "valence_edge": {"shift_eV": -0.148, "weight_kept_percent": 86, "on_the_dopant_percent": 3.5}, "next_valleys": [{"band": "conduction", "at": "Γ", "from_the_edge_when_undoped_eV": -0.061, "change_eV": null}, {"band": "conduction", "at": "0.81 of the way from Γ to X", "from_the_edge_when_undoped_eV": 0.346, "change_eV": null}], "impurity_bands_in_the_gap": [{"mean_eV": 0.35, "range_eV": [-0.38, 0.61], "filled_percent": 50, "on_the_dopant_percent": 11, "on_its_neighbours_percent": 30, "can_hold_electrons": 2}], "energies_looked_at_eV": [-1.1, 2.5], "notes": ["In this method the undoped conduction band has another state 0.06 eV further into the gap than the edge that is followed, and so a narrower gap than is given."]}, "TASK, a meta-GGA made for band gaps": {"k_mesh": "6×6×6, shifted off Γ", "spin": "It was run without spin.", "outcome": "It gives no free carriers to the host's bands. The Fermi level lies in a partly filled band of the dopant's own making.", "undoped_gap_eV": 0.786, "conduction_edge": {"note": "It isn't well defined, since the dopant spreads its weight over levels that lie well apart.", "split_between": [{"shift_eV": -1.074, "weight_percent": 17}, {"shift_eV": -0.13, "weight_percent": 65}, {"shift_eV": 0.851, "weight_percent": 8}]}, "valence_edge": {"shift_eV": -0.159, "weight_kept_percent": 86, "on_the_dopant_percent": 3.5}, "next_valleys": [{"band": "conduction", "at": "Γ", "from_the_edge_when_undoped_eV": -0.077, "change_eV": null}, {"band": "conduction", "at": "0.81 of the way from Γ to X", "from_the_edge_when_undoped_eV": 0.439, "change_eV": null}], "impurity_bands_in_the_gap": [{"mean_eV": 0.55, "range_eV": [-0.13, 0.84], "filled_percent": 50, "on_the_dopant_percent": 11, "on_its_neighbours_percent": 31, "can_hold_electrons": 2}], "energies_looked_at_eV": [-0.7, 2.9], "notes": ["In this method the undoped conduction band has another state 0.08 eV further into the gap than the edge that is followed, and so a narrower gap than is given."]}, "LAK, a meta-GGA made for gaps and bonding": {"k_mesh": "6×6×6, shifted off Γ", "spin": "It was run without spin.", "outcome": "It gives no free carriers to the host's bands. The Fermi level lies in a partly filled band of the dopant's own making.", "undoped_gap_eV": 0.754, "conduction_edge": {"note": "It isn't well defined, since the dopant spreads its weight over levels that lie well apart.", "split_between": [{"shift_eV": -1.031, "weight_percent": 16}, {"shift_eV": -0.101, "weight_percent": 66}, {"shift_eV": 0.741, "weight_percent": 7}]}, "valence_edge": {"shift_eV": -0.134, "weight_kept_percent": 86, "on_the_dopant_percent": 3.2}, "next_valleys": [{"band": "conduction", "at": "Γ", "from_the_edge_when_undoped_eV": 0.032, "change_eV": null}, {"band": "conduction", "at": "0.81 of the way from Γ to X", "from_the_edge_when_undoped_eV": 0.301, "change_eV": null}], "impurity_bands_in_the_gap": [{"mean_eV": 0.5, "range_eV": [-0.14, 0.75], "filled_percent": 50, "on_the_dopant_percent": 11, "on_its_neighbours_percent": 33, "can_hold_electrons": 2}], "energies_looked_at_eV": [-1.1, 2.8]}, "agreement": "The methods that give one agree on the number of free carriers."}, "run_times": ["PBEsol relaxation of a doped cell in VASP, 6 runs (64 atoms): 195 to 635 s each on 8 vCPUs (AMD EPYC, Intel Xeon).", "r²SCAN relaxation of a doped cell in VASP, 2 runs (64 atoms): 309 to 2,069 s each on 32 vCPUs (AMD EPYC).", "r²SCAN relaxation of a doped cell in VASP (32 atoms): 294 s on 8 vCPUs (AMD EPYC).", "r²SCAN bands of the doped cell in VASP (32 atoms): 252 s on 16 vCPUs (AMD EPYC).", "r²SCAN stress of the doped cell in VASP (32 atoms): 886 s on 8 vCPUs (AMD EPYC).", "r²SCAN stress of the undoped cell in VASP (32 atoms): 746 s on 8 vCPUs (AMD EPYC).", "r²SCAN bands of the undoped cell in VASP (32 atoms): 357 s on 16 vCPUs (AMD EPYC).", "TASK bands of the doped cell in VASP (32 atoms): 379 s on 16 vCPUs (AMD EPYC).", "TASK bands of the undoped cell in VASP (32 atoms): 297 s on 16 vCPUs (AMD EPYC).", "LAK bands of the doped cell in VASP (32 atoms): 384 s on 16 vCPUs (AMD EPYC).", "LAK bands of the undoped cell in VASP (32 atoms): 289 s on 16 vCPUs (AMD EPYC).", "HSE06 bands of the doped cell in VASP (32 atoms): 530 s on 32 vCPUs (AMD EPYC).", "HSE06 bands of the undoped cell in VASP (32 atoms): 418 s on 32 vCPUs (AMD EPYC).", "HSE06 bands of the undoped cell with carriers in a uniform background in VASP (32 atoms): 430 s on 32 vCPUs (AMD EPYC)."]}